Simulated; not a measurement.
{"material": "amorphous Pr₀.₇Al₀.₃O₁.₅ on Ge₇Sn", "family": "amorphous insulators on silicon, germanium and other cubic channels", "design": {"channel": "Ge7Sn", "host": "Pr", "guest": "Al", "share": 0.3, "nitrogen": 0}, "what": "one cell of amorphous Pr₀.₇Al₀.₃O₁.₅", "formula": "Al12Pr28O60", "method": "Quenched from the melt with the learned potential PET-MAD, which also gave the vibrations, and relaxed with its cell in r²SCAN (our DFT code). The gap with vibrations is from one snapshot, so its difference from the gap at rest is noisy. A gap is at Γ. It passes over one filled level for every 20 anions, and up to as many empty ones that are spread over fewer than ten atoms. The optical permittivity is from r²SCAN in VASP.", "check_against_measurements": {"summary": "This method failed its check, against internal photoemission from one group on 12 channels and photoemission from seven groups on silicon. Between channels, a change in the insulator's conduction edge over the channel's valence edge was 0.68 eV off (root mean square), where 0.5 was allowed and predicting no change gives 0.70. A change of insulator was 0.69 eV off for electrons, against 0.64, and 0.87 for holes, against 0.92. Without silica, both were about twice as far off as predicting no change. Against internal photoemission, the conduction edges of insulators other than silica lay 0.5 eV too low on silicon, on average, and 0.5 eV too high on germanium. Barriers for holes were 0.7 eV too high on average, and Al₂O₃'s and HfO₂'s on silicon 0.9 to 2.3 eV too high. Nine of the alloy channels weren't compared, SiGe among them. The channel's gap, which the barrier for electrons subtracts, is unchecked, as are the density, the permittivity and the bonds.", "properties": {}}, "known_limit": "Where our DFT code holds a lanthanide's 4f shell in the core, it uses pslibrary's PAW files with an added f projector. That projector was set by agreement with VASP, so a repeat in VASP isn't wholly independent.", "caveats": ["The learned potential treated Pr as La. DFT has Pr with its 4f shell in the core, so the edges leave out any 4f levels.", "By our own rule, a cell is partly crystallised if its cations' strongest Bragg peak is over half a perfect crystal's. Glassy ones have 0.15 to 0.4 of it, and some lie between.", "The hybrid's gaps of these glasses can miss those of real films by about 2 eV either way. Silica's is 9.9 eV against a measured 8.9 (Afanas'ev and Stesmans, 2000)."], "quench_ps": 13.8, "partly_crystallised": false, "density_g_cm3": 5.538, "optical_permittivity_zz": 3.789, "gap_ev": {"r2scan": 4.222, "hse06": 4.639, "dielectric_dependent_pbe0": 5.499, "dielectric_dependent_pbe0_with_vibrations": 5.174}, "cations": {"Al": {"anions_around": 4.0, "median_bond_angstrom": 1.768}, "Pr": {"anions_around": 6.321, "median_bond_angstrom": 2.433}}, "largest_force_left_ev_angstrom": 0.075, "structure_from_learned_potential": {"lattice_angstrom": [[11.7, 0.0, 0.0], [0.0, 11.7, 0.0], [0.0, 0.0, 11.7]], "sites_fractional": [["Al", 0.5216, 0.6427, 0.347], ["Al", 0.9235, 0.4299, 0.8563], ["Al", 0.6267, 0.5773, 0.5668], ["Pr", 0.3226, 0.1608, 0.0245], ["Pr", 0.757, 0.2237, 0.7526], ["O", 0.4331, 0.3326, 0.0368], ["O", 0.505, 0.0478, 0.6589], ["Pr", 0.7769, 0.5316, 0.1522], ["O", 0.8856, 0.4386, 0.3218], ["O", 0.9879, 0.207, 0.3368], ["O", 0.1977, 0.7131, 0.3453], ["O", 0.1379, 0.4143, 0.3589], ["O", 0.2149, 0.2396, 0.2287], ["Al", 0.4324, 0.655, 0.6416], ["O", 0.5437, 0.1278, 0.2976], ["O", 0.7116, 0.8622, 0.102], ["O", 0.2362, 0.7642, 0.1016], ["O", 0.5152, 0.0823, 0.0325], ["Pr", 0.5887, 0.3425, 0.3674], ["O", 0.0646, 0.4768, 0.8365], ["Pr", 0.719, 0.0888, 0.408], ["O", 0.8259, 0.4291, 0.7413], ["Al", 0.1272, 0.2658, 0.3505], ["O", 0.9974, 0.032, 0.5002], ["Pr", 0.0098, 0.67, 0.973], ["O", 0.9596, 0.3201, 0.1288], ["Pr", 0.5268, 0.8916, 0.5459], ["Pr", 0.3391, 0.7469, 0.9201], ["O", 0.9498, 0.7777, 0.4133], ["O", 0.9242, 0.6624, 0.1789], ["O", 0.9937, 0.2638, 0.624], ["O", 0.7408, 0.6517, 0.6205], ["O", 0.344, 0.9771, 0.4812], ["Pr", 0.4681, 0.5193, 0.1074], ["O", 0.3351, 0.0115, 0.1764], ["Pr", 0.6279, 0.2399, 0.0647], ["Pr", 0.3485, 0.1572, 0.6243], ["Pr", 0.7949, 0.8066, 0.285], ["O", 0.4302, 0.7253, 0.2569], ["O", 0.6906, 0.0473, 0.8338], ["Pr", 0.1354, 0.2839, 0.7884], ["O", 0.5208, 0.6734, 0.5022], ["O", 0.9919, 0.5702, 0.5448], ["O", 0.6479, 0.6331, 0.0124], ["O", 0.6595, 0.6476, 0.2863], ["Pr", 0.4906, 0.0016, 0.851], ["Pr", 0.1664, 0.8731, 0.4624], ["Pr", 0.3467, 0.1194, 0.3402], ["O", 0.6306, 0.9051, 0.3639], ["O", 0.721, 0.9101, 0.6168], ["Pr", 0.867, 0.4062, 0.5396], ["O", 0.0934, 0.8124, 0.6346], ["O", 0.7556, 0.2395, 0.2774], ["Al", 0.284, 0.692, 0.2247], ["O", 0.4172, 0.2785, 0.4632], ["O", 0.1158, 0.9914, 0.3033], ["O", 0.6757, 0.4629, 0.4915], ["O", 0.4608, 0.5031, 0.3482], ["O", 0.0295, 0.0931, 0.0149], ["Pr", 0.0982, 0.9269, 0.8044], ["Pr", 0.8457, 0.9771, 0.9916], ["Pr", 0.441, 0.3867, 0.8278], ["O", 0.2758, 0.5488, 0.1748], ["O", 0.7043, 0.8169, 0.8601], ["O", 0.3733, 0.1811, 0.8274], ["O", 0.8059, 0.1656, 0.0247], ["Al", 0.8901, 0.2994, 0.2629], ["Pr", 0.7338, 0.6022, 0.816], ["Pr", 0.891, 0.781, 0.6034], ["Pr", 0.0261, 0.6016, 0.3515], ["O", 0.2695, 0.9597, 0.9238], ["O", 0.8615, 0.0001, 0.2925], ["O", 0.9416, 0.2828, 0.8809], ["O", 0.5035, 0.8389, 0.9965], ["O", 0.8959, 0.9464, 0.7828], ["O", 0.0056, 0.8597, 0.9939], ["O", 0.3985, 0.555, 0.9232], ["O", 0.1917, 0.3009, 0.9736], ["O", 0.3001, 0.6053, 0.5997], ["Pr", 0.1182, 0.6127, 0.6945], ["Al", 0.9881, 0.0506, 0.3506], ["Al", 0.7476, 0.9288, 0.7617], ["Pr", 0.3067, 0.4411, 0.4788], ["O", 0.1792, 0.1964, 0.4727], ["O", 0.6226, 0.3124, 0.8645], ["O", 0.1525, 0.0956, 0.685], ["O", 0.438, 0.7861, 0.7117], ["O", 0.92, 0.6796, 0.7912], ["O", 0.8624, 0.5145, 0.964], ["Al", 0.0666, 0.1456, 0.5695], ["Al", 0.9463, 0.2177, 0.0172], ["O", 0.62, 0.4094, 0.1728], ["Al", 0.6414, 0.7816, 0.9945], ["Pr", 0.1577, 0.4029, 0.1259], ["Pr", 0.5176, 0.9347, 0.1833], ["Pr", 0.1513, 0.9442, 0.1106], ["O", 0.2876, 0.3573, 0.6726], ["O", 0.7352, 0.2314, 0.5525], ["O", 0.5326, 0.5478, 0.6854], ["O", 0.1586, 0.7299, 0.8511]]}, "structure_after_r2scan": {"lattice_angstrom": [[11.621, -0.139, 0.109], [-0.139, 11.906, 0.248], [0.109, 0.248, 11.341]], "sites_fractional": [["Al", 0.5197, 0.6424, 0.3472], ["Al", 0.9219, 0.4374, 0.8619], ["Al", 0.6321, 0.5837, 0.5678], ["Pr", 0.3301, 0.1584, 0.0249], ["Pr", 0.7458, 0.2408, 0.7644], ["O", 0.4338, 0.3274, 0.06], ["O", 0.5033, 0.0361, 0.654], ["Pr", 0.7729, 0.5411, 0.1599], ["O", 0.8877, 0.4377, 0.3163], ["O", 0.987, 0.2063, 0.3397], ["O", 0.2015, 0.7065, 0.3514], ["O", 0.1367, 0.4108, 0.3582], ["O", 0.2183, 0.2409, 0.2213], ["Al", 0.4313, 0.6395, 0.647], ["O", 0.5455, 0.1305, 0.2926], ["O", 0.7145, 0.864, 0.0962], ["O", 0.2247, 0.759, 0.1013], ["O", 0.5195, 0.082, 0.0376], ["Pr", 0.5983, 0.3441, 0.3876], ["O", 0.067, 0.48, 0.8454], ["Pr", 0.7071, 0.0832, 0.4178], ["O", 0.8284, 0.4397, 0.7404], ["Al", 0.1283, 0.266, 0.3458], ["O", 0.0036, 0.025, 0.5046], ["Pr", 0.0073, 0.6763, 0.9753], ["O", 0.9708, 0.3168, 0.125], ["Pr", 0.5154, 0.8814, 0.5481], ["Pr", 0.3418, 0.7375, 0.9204], ["O", 0.9525, 0.776, 0.4108], ["O", 0.9222, 0.6731, 0.1797], ["O", 0.9905, 0.2559, 0.6181], ["O", 0.7332, 0.6741, 0.6203], ["O", 0.3405, 0.9711, 0.4751], ["Pr", 0.4702, 0.5106, 0.1164], ["O", 0.3309, 0.0076, 0.1804], ["Pr", 0.6286, 0.2357, 0.0936], ["Pr", 0.3501, 0.154, 0.6289], ["Pr", 0.7934, 0.8118, 0.2873], ["O", 0.4308, 0.7205, 0.2485], ["O", 0.6989, 0.0525, 0.8269], ["Pr", 0.1234, 0.282, 0.7847], ["O", 0.517, 0.67, 0.5039], ["O", 0.9989, 0.5585, 0.5433], ["O", 0.6436, 0.6374, 0.0126], ["O", 0.6605, 0.6545, 0.2887], ["Pr", 0.4948, 0.002, 0.8564], ["Pr", 0.1618, 0.8721, 0.4455], ["Pr", 0.3483, 0.1226, 0.3381], ["O", 0.6182, 0.9019, 0.3626], ["O", 0.721, 0.9263, 0.5967], ["Pr", 0.8735, 0.4018, 0.5365], ["O", 0.0973, 0.8127, 0.629], ["O", 0.7562, 0.2408, 0.2817], ["Al", 0.283, 0.6859, 0.2233], ["O", 0.4199, 0.2738, 0.4647], ["O", 0.1022, 0.9928, 0.2898], ["O", 0.6884, 0.4764, 0.4939], ["O", 0.4625, 0.5024, 0.3522], ["O", 0.0348, 0.1012, 0.9999], ["Pr", 0.1028, 0.923, 0.7974], ["Pr", 0.8441, 0.9801, 0.9761], ["Pr", 0.4296, 0.3829, 0.8385], ["O", 0.2732, 0.5463, 0.1769], ["O", 0.6993, 0.8244, 0.8491], ["O", 0.3964, 0.1746, 0.8277], ["O", 0.8034, 0.1596, 0.0315], ["Al", 0.8927, 0.3007, 0.262], ["Pr", 0.7314, 0.6037, 0.8173], ["Pr", 0.8913, 0.796, 0.6054], ["Pr", 0.0278, 0.6023, 0.3466], ["O", 0.2734, 0.9608, 0.9199], ["O", 0.8502, 0.0034, 0.3068], ["O", 0.9327, 0.2902, 0.8813], ["O", 0.5011, 0.838, 0.9975], ["O", 0.8969, 0.9457, 0.7668], ["O", 0.0033, 0.8658, 0.9854], ["O", 0.3921, 0.5513, 0.9305], ["O", 0.229, 0.3126, 0.9469], ["O", 0.3004, 0.5829, 0.6089], ["Pr", 0.117, 0.6177, 0.6926], ["Al", 0.9824, 0.0523, 0.352], ["Al", 0.746, 0.9402, 0.7461], ["Pr", 0.3032, 0.4324, 0.478], ["O", 0.1836, 0.1926, 0.4693], ["O", 0.6189, 0.3252, 0.8789], ["O", 0.1534, 0.1009, 0.6928], ["O", 0.4298, 0.7675, 0.7158], ["O", 0.9206, 0.6846, 0.7892], ["O", 0.8596, 0.519, 0.9702], ["Al", 0.0675, 0.141, 0.5697], ["Al", 0.9432, 0.215, 0.0186], ["O", 0.6255, 0.4098, 0.186], ["Al", 0.6398, 0.7842, 0.9914], ["Pr", 0.1705, 0.3986, 0.106], ["Pr", 0.5126, 0.9302, 0.1847], ["Pr", 0.1528, 0.9399, 0.1004], ["O", 0.2885, 0.3433, 0.6749], ["O", 0.7205, 0.2408, 0.553], ["O", 0.5389, 0.5428, 0.6935], ["O", 0.1615, 0.7318, 0.8502]]}, "run_times": ["r²SCAN and HSE06 on the channel's crystal in our DFT code (8 atoms): 55 s on 16 vCPUs (Intel Xeon).", "melt, quench and vibrations of the glass with PET-MAD, 6 runs (100 atoms): 1,704 to 2,248 s each on 4 vCPUs (AMD EPYC).", "r²SCAN relaxation of the glass in our DFT code, 6 runs (100 atoms): 174 to 504 s each on 16 vCPUs (AMD EPYC).", "levels of the glass in our DFT code, once with HSE06 and twice with dielectric-dependent PBE0, 6 runs (100 atoms): 369 to 970 s each on 16 vCPUs (AMD EPYC, Intel Xeon).", "melt and quench of the insulator on the channel with PET-MAD, 10 runs (229 atoms): 411 to 1,813 s each on 16 vCPUs (AMD EPYC, Intel Xeon).", "r²SCAN relaxation of the stack in our DFT code, 10 runs (229 atoms): 398 to 864 s each on 16 vCPUs (AMD EPYC, Intel Xeon)."]}